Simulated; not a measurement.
{"formula": "BaLa3Mg4", "space_group": "Pmmm", "property": "electric field gradients and quadrupole couplings", "method": {"name": "r²SCAN", "program": "dft", "known_error": "In our tests on 74 crystals, 83 quadrupole couplings of various elements lay typically 10% from the measured ones, and within 25% four times in five, though small ones can be far off."}, "notes": ["The gradients are for atoms at rest. Vzz is the tensor's principal value of largest size. A coupling is the size of eQVzz/h, for the isotope's tabulated quadrupole moment Q (Stone, IAEA, INDC(NDS)-0833, 2021). A site's number counts its element's sites in the structure's order."], "caution": "Some of these results are doubtful; see the notes after them.", "values": {"sites": {"Ba": {"Vzz_1e21_V_per_m2": 5.51, "asymmetry": 0.16, "isotope": "137Ba", "quadrupole_coupling_size_MHz": 31.4, "highest_NQR_line_MHz": 15.8}, "La1": {"Vzz_1e21_V_per_m2": 1.05, "asymmetry": 0.07, "Vzz_axis": "along c", "isotope": "139La", "quadrupole_coupling_size_MHz": 5.21, "highest_NQR_line_MHz": 1.12}, "La2": {"Vzz_1e21_V_per_m2": -2.13, "asymmetry": 0.13, "Vzz_axis": "along a", "isotope": "139La", "quadrupole_coupling_size_MHz": 10.6, "highest_NQR_line_MHz": 2.27}, "Mg1": {"Vzz_1e21_V_per_m2": -0.81, "asymmetry": 0.93, "isotope": "25Mg", "quadrupole_coupling_size_MHz": 3.89, "highest_NQR_line_MHz": 1.04}, "Mg2": {"Vzz_1e21_V_per_m2": -0.03}, "Mg3": {"Vzz_1e21_V_per_m2": 0.42, "asymmetry": 0.69, "isotope": "25Mg", "quadrupole_coupling_size_MHz": 2.01, "highest_NQR_line_MHz": 0.559}}}, "structure": {"cell": {"a": 4.049, "b": 5.759, "c": 11.547}, "sites": [["Ba", "1a", 0, 0, 0], ["La", "1c", 0, 0, 0.5], ["La", "2r", 0, 0.5, 0.2557], ["Mg", "1f", 0.5, 0.5, 0], ["Mg", "1h", 0.5, 0.5, 0.5], ["Mg", "2s", 0.5, 0, 0.2641]], "relaxed_in": "r²SCAN", "starting_structure": "a calculated one from the Alexandria database"}, "ground_state": {"method": "r²SCAN", "program": "dft", "energy_above_hull_meV_per_atom": 45, "magnetic_order": "none"}, "notes_on_the_results": {"notes": ["At La1, a coarser mesh of k-points changes the gradient by 6%.", "At Ba, Mg1, Mg2 and Mg3, a coarser mesh of k-points may change the gradient by up to a quarter, or by 0.04 × 10²¹ V/m² where it is small.", "At Mg2 the asymmetry comes out as 0.19, and 25Mg's coupling and highest NQR line as 0.159 and 0.047 MHz. Only Vzz is given as a value, and it shows only that the gradient is near zero, since in a metal so small a one may be mostly the k-mesh's noise.", "Where the asymmetry is near 1, Vzz's sign and axis say little."]}, "run_times": {"this_property": ["r²SCAN single point with electric field gradients, 2 runs (8 atoms): 15 s (704 k-points) and 21 s (1,400 k-points) on 16 vCPUs (AMD EPYC)."]}}